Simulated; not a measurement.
{"formula": "C16H8Br6IS12", "space_group": "P-1", "property": "plasma frequency and Fermi velocity", "method": {"name": "r²SCAN+rVV10", "program": "The DFT code and BoltzTraP2 26.3.1", "known_error": "In our tests on 28 metals, its plasma frequencies missed the measured ones by 13% in the median and were mostly too high, most of all in the magnets Fe and FeSn, at 1.7 and 2.6 times the measured."}, "notes": ["BoltzTraP2 interpolated the bands from 422 irreducible k-points. The sums over the Fermi surface are at 300 K, without spin–orbit coupling. The plasma frequency is Drude's, unscreened. All electrons are taken to have one mean free path λ, which isn't calculated. Correlations that make electrons heavier are left out."], "caution": "Some of these results are doubtful; see the notes after them.", "values": {"plasma_frequency_eV": 0.77, "rms_fermi_velocity_1e5_m_per_s": 1.79, "resistivity_times_mean_free_path_1e-16_ohm_m2": 157, "lowest_plasma_frequency_eV": 0.05, "highest_plasma_frequency_eV": 1.22, "resistivity_times_mean_free_path_along_best_axis_1e-16_ohm_m2": 66.2, "resistivity_times_mean_free_path_along_worst_axis_1e-16_ohm_m2": null}, "structure": {"cell": {"a": 6.639, "b": 7.326, "c": 15.675, "alpha": 95.15, "beta": 98.36, "gamma": 103.97}, "sites": [["C", "2i", 0.0862, 0.5558, 0.3045], ["C", "2i", 0.0927, 0.5071, 0.114], ["C", "2i", 0.116, 0.5962, 0.8642], ["C", "2i", 0.2705, 0.0969, 0.3343], ["C", "2i", 0.2752, 0.5479, 0.2823], ["C", "2i", 0.3609, 0.695, 0.4437], ["C", "2i", 0.457, 0.0907, 0.312], ["C", "2i", 0.4595, 0.7718, 0.5262], ["H", "2i", 0.1068, 0.45, 0.049], ["H", "2i", 0.1111, 0.6599, 0.1171], ["H", "2i", 0.1311, 0.7481, 0.8677], ["H", "2i", 0.247, 0.5723, 0.909], ["S", "2i", 0.0901, 0.6525, 0.411], ["S", "2i", 0.1629, 0.5101, 0.7586], ["S", "2i", 0.2682, 0.1822, 0.4413], ["S", "2i", 0.3181, 0.4633, 0.1813], ["S", "2i", 0.3217, 0.8324, 0.6063], ["S", "2i", 0.4976, 0.6384, 0.363], ["I", "1a", 0, 0, 0], ["Br", "2i", 0.0106, 0.013, 0.2613], ["Br", "2i", 0.3588, 0.2277, 0.9641], ["Br", "2i", 0.4936, 0.9949, 0.2025]], "relaxed_in": "r²SCAN+rVV10", "starting_structure": "a measured one from the Crystallography Open Database"}, "ground_state": {"method": "r²SCAN+rVV10", "program": "dft", "energy_above_hull_meV_per_atom": 241, "magnetic_order": "none"}, "notes_on_the_results": {"notes": ["The plasma frequency is 1.22 eV at 8° from [110], 0.55 at 2° from [1−10] and 0.05 normal to the ab plane, with a root mean square of 0.77. On their own k-mesh, these sums have 0.12 states per eV and atom at the Fermi level.", "The resistivity times λ is 66.2 × 10⁻¹⁶ Ω m² at 5° from [110], 252 along [1−10] and 27000 normal to the ab plane, with a harmonic mean of 157. A product of over 999 isn't given as a value, since it is only rough, and the k-mesh's noise can make it far too low.", "A plasma frequency under 0.2 eV may be mostly the k-mesh's noise.", "The remaining notes are on the crystal's structure and ground state.", "The ground state's Fermi level lies about 0.2 eV below a gap of about 1.0 eV, with 1 hole between them for every 43 atoms."]}, "run_times": {"this_property": ["r²SCAN+rVV10 single point with band energies, 5 runs (43 atoms, 72 k-points): from 30 s (bands at 62 k-points) to 2.4 min (bands at 422 k-points) on 16 vCPUs, summing to 7.2 min.", "BoltzTraP2, band interpolation and Boltzmann transport, 3 runs (43 atoms, 2 bands): from 2 s (62 irreducible k-points) to 2 s (422 irreducible k-points) on 4 vCPUs (AMD EPYC), summing to 6 s.", "Together these used 1.9 vCPU-hours."]}}